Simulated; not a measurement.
{"formula": "ZrPd2Cd", "space_group": "Fm-3m", "property": "orbital make-up of the electronic states", "method": {"name": "r²SCAN, with Löwdin's projections of the states", "program": "our DFT code", "known_error": "In our tests on 61 crystals, our DFT code and VASP agreed within 0.05 eV on a centre and 1 point on a share nine times in ten, but another choice of orbitals often changes a share by 10 to 60% of itself, and typically moves a centre by 0.1 eV, or by 0.3 for an early metal's d and 0.7 for a metal's p."}, "notes": ["Our DFT code projects the states on free atoms' orbitals, made orthogonal by Löwdin's method, and our own script averages over energy, so counts and shares are approximate.", "A shell's centre is the mean energy of the middle 80% of its filled states, over all its element's atoms, and its marks are the means around their 10% and 90% points. Its count includes its share of the bonds, so a formally empty shell has one too.", "In our tests against measurement (in arXiv:1505.05245 and arXiv:2007.11150), r²SCAN put the d states of Zn and Cd 1.6 to 3.2 eV too high.", "Energies are from the Fermi level, and states are counted down to −12 eV, or −17 for Zr 4d and Cd 4d. A shell may have gaps between its marks, so its centre is a mean and needn't be a level. Weight in a distant band can pull a mark far out, and the centre too.", "Densities of states are of both spins, and are converged to about 5%, except beside narrow peaks and in dips. Those at the Fermi level are averaged over about 0.1 eV, so beside a steep edge they take in its tail.", "The rest of the states lies in shells that aren't named, such as most elements' outer s, or in no orbital, as between the atoms. Most metals' empty p shells aren't projected on, so their neighbours' counts and shares take in part of that weight."], "values": {"filled_shells": {"Zr 4d": {"electrons_per_atom": 3.0, "centre_eV": -2.58, "lower_mark_eV": -5.1, "upper_mark_eV": -0.3}, "Pd 4d": {"electrons_per_atom": 9.3, "centre_eV": -3.42, "lower_mark_eV": -4.6, "upper_mark_eV": -2.2}, "Cd 4d": {"electrons_per_atom": 9.9, "centre_eV": -8.99, "lower_mark_eV": -9.1, "upper_mark_eV": -8.7}}, "states_at_the_fermi_level_per_eV_per_atom": 0.61, "mean_states_per_eV_per_atom_in_ranges_from_the_fermi_level": {"−1.5 to 0 eV": 0.47, "−0.3 to 0 eV": 0.61, "0 to 0.3 eV": 0.61, "0 to 1.5 eV": 0.48}, "shares_at_the_fermi_level_percent": {"Zr 4d": 49, "Pd 4d": 20, "the rest": 31}, "states_at_the_fermi_level_per_eV_per_atom_of_its_element": {"Zr 4d": 1.19, "Pd 4d": 0.24, "Cd 4d": 0.011}}, "structure": {"cell": {"a": 6.553}, "sites": [["Zr", "4a", 0, 0, 0], ["Pd", "8c", 0.25, 0.25, 0.25], ["Cd", "4b", 0.5, 0.5, 0.5]], "relaxed_in": "r²SCAN", "starting_structure": "a calculated one from the Open Quantum Materials Database"}, "ground_state": {"method": "r²SCAN", "program": "our DFT code", "energy_above_hull_meV_per_atom": 3, "magnetic_order": "none"}, "notes_on_the_results": {"notes": ["Within 1.5 eV of the Fermi level the density of states, per eV and atom and averaged over about 0.1 eV, is highest (0.77) at −0.65 eV. It stays above half of that from −0.83 to +0.83 eV. Within 1.5 eV of the Fermi level it is lowest (0.19) at −1.05 eV."]}, "run_times": {"this_property": ["Our DFT code, r²SCAN single point with density of states (4 atoms, 9×9×9 k-mesh, 17×17×17 k-mesh for the density of states): 16 s on 4 vCPUs (Intel Xeon)."]}}